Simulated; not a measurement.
{"film": "amorphous In–Ga–Zn oxide (In:Ga:Zn = 2:1:3)", "defect": "one added H", "method": "Plane-wave PAW DFT in VASP 6.6.1, with the potentials In_d, Ga_d_GW, Zn, O and H, at 450 eV, in a periodic amorphous cell of about 72 metal atoms, made self-consistent at the one k-point (¼, ¼, ¼). Each run begins with a rough one in PBEsol, which in a charged cell gives a BRMIX warning, as it starts from neutral atoms. Every run is a single point at a structure that r²SCAN relaxed in our DFT code, in a cell that a learned potential had quenched. A defect's structure is a minimum from a search about one site. It needn't be the lowest there, nor its charge the stable one. The cell has one defect for about 100 O, and a uniform background cancels any charge. Its O are matched to the perfect film's by the least movement, which also names any vacant site, and a distance from the defect is from the nearest of that site and its H. r²SCAN and LAK are meta-GGAs, and HSE06 is a screened hybrid. A shift is a core electron's binding energy, as XPS sees it, less its element's mean in the perfect cell. An initial-state shift has no hole, and is that of the depth of r²SCAN's 1s level, for the metals too. A shift with the hole comes from the cost in total energy of taking an electron from one atom's O 1s, In 3d, Ga 2p or Zn 2p shell and out of the cell, while the valence electrons relax, without spin, and the atoms and the other core electrons are held. That cost less the 1s level's depth is set against its mean over eight O, or two atoms of that metal, drawn at random from the perfect cell, and the difference is added to the initial-state shift. A defect's cell is aligned with the perfect one on the levels of the half of the atoms that lie furthest from the defect. The atoms described are any hydroxyl's O, the nearest metal to any H on metal and, where electrons are trapped, the nearby metal or pair of metals whose spheres gain most s electrons in r²SCAN. Beside an H, those must also match the metals that hold the electrons in our DFT code. If that leaves no O or no metal, the most changed one is added, which is that within 4 Å whose 1s level the defect moves most, up or down. In, Ga and Zn count as bonded to O within 2.65, 2.35 and 2.5 Å, and to H within 2.45, 2.2 and 2.25, and H to O within 1.3.", "film's_making": "The film is modelled by 7 cubic, periodic and stoichiometric cells of 162 atoms, with no surface and no hydrogen of their own. A learned potential cooled each from a melt, at 10 K/ps from 1,900 to 700 K, at no pressure. 3 more of this film's cells were dropped for beginning to crystallise. r²SCAN relaxed the cells to zero pressure, though a cube keeps a shear stress of about 1 GPa, and aged them: it put a vacancy (neutral, and +2) or a proton at each O, or a hydride beside each metal atom, relaxed, undid that and relaxed again, and kept any form that was over 0.04 eV lower with no O–O or metal–metal bond. A wider search can still find lower ones. A sputtered or ALD film isn't made so, and its structure may differ.", "known_errors": "An initial-state shift can have the wrong sign beside a defect: in our first 450 or so defects, r²SCAN's hole added 0.4 to 1.0 eV at a hydroxyl, and took 0.3 to 1.0 eV from a metal with trapped electrons, 0.2 ± 0.1 from a hydride's metal and 0.1 ± 0.2 from an O beside a vacancy. Beside a charged defect that was alone, with no free carriers, the shifts would be roughly 0.2 eV higher for each positive charge and lower for each negative one, which can be 100% of them, and that isn't added. The few drawn atoms leave the zero of the shifts with a hole unsure by about 0.04 eV, or 8% of a shift of 0.5 eV. In five defects' cells, a cutoff of 600 eV or four k-points moved r²SCAN's shifts by at most 0.01 eV, or 2% of their mean size. Between gases, such shifts were within about 5% of those of PySCF with all electrons, though each metal had only two or three gases. No larger cell was tried, and no second code has repeated a film.", "lab_check": "Against hydroxyls' measured O 1s shifts in eight crystalline hydroxides and oxyhydroxides, r²SCAN's were 14% (0.16 eV) off on average, mostly too small, which passes our bar of 25%. LAK's and HSE06's were 12% off. In amorphous InGaZnO₄, ZnGa₂O₄ and ZnAl₂O₄, seven separations of O 1s from a metal's line, less the same in that metal's own oxide, were 92% (0.23 eV) off in r²SCAN, which misses that bar, though the sources themselves scatter by 0.1 to 0.3 eV. The shifts of metal–metal bonds in GaSe and InSe had the right sign and were 33% too small, but are too few for a test. No shift at a vacancy or a hydride was checked.", "series": "XPS shifts: added H atoms in amorphous In–Ga–Zn oxide (In:Ga:Zn = 2:1:3)", "cell": {"name": "cell 6, site 121", "atoms_with_no_defect": "In24 Ga12 Zn36 O90", "side_Å": 12.56, "film's_density_g/cm³": 6.06}, "charge": "+1", "hydrogen_is": "a hydroxyl", "atoms_within_4_Å_of_the_defect_or_described_below,_by_their_numbers_in_this_cell,_xyz_in_Å": "H 162: 0.00 0.00 0.00; O 126: 0.32 0.40 0.83; O 103: 1.27 -1.49 -1.05; Zn 68: -0.63 2.22 0.78; O 84: -1.52 -0.76 -1.82; In 21: -0.88 -0.79 2.24; Zn 57: 0.30 -0.66 -2.55; In 1: 2.64 -0.29 0.23; O 133: -2.44 -0.01 1.10; Ga 31: 0.37 -2.94 -0.31; O 90: 2.45 1.70 -0.47; O 113: -0.35 -2.67 1.38; O 130: -1.11 2.63 -1.09; In 6: -1.93 1.31 -2.40; O 148: 0.09 1.12 -3.29; O 121: 2.57 -1.72 1.72; In 3: -3.37 -1.09 -0.36; In 2: 2.01 1.79 -2.53; O 122: 0.89 3.10 1.86; O 86: 0.63 -0.54 3.72; O 143: -0.96 1.49 3.54; O 97: -1.15 -3.65 -1.14", "about_this_form": ["The film doesn't go back once this defect is undone, so its changes include a lasting rearrangement."], "atoms": [{"line": "O 1s of atom 126", "is": "a hydroxyl's O", "neighbours_(and_how_many_O_each_metal_has)": "Zn at 2.05 Å (4 O), In at 2.20 Å (6 O), In at 2.50 Å (6 O); H at 0.970 Å", "from_the_defect_Å": 0.97, "in_the_perfect_film": "Zn at 1.96 Å (4 O), In at 2.09 Å (5 O), In at 2.13 Å (6 O), In at 2.40 Å (6 O)", "moved_from_there_Å": 0.65, "initial-state_shift_in_r²SCAN_eV": 0.77, "of_which_the_change_from_the_perfect_film_eV": 1.08, "shift_with_the_hole_eV": {"r²SCAN": 1.49, "LAK": 1.65, "HSE06": 1.49}}, {"line": "In 3d of atom 21", "is": "the most changed metal within 4 Å", "neighbours": "O at 2.07, 2.14, 2.14, 2.20, 2.23 and 2.62 Å; nearest metal Zn at 2.86 Å", "from_the_defect_Å": 2.53, "in_the_perfect_film": "O at 2.08, 2.13, 2.15, 2.18, 2.25 and 2.59 Å; nearest metal Zn at 2.88 Å", "moved_from_there_Å": 0.1, "initial-state_shift_in_r²SCAN_eV": 0.18, "of_which_the_change_from_the_perfect_film_eV": 0.23, "shift_with_the_hole_eV": {"r²SCAN": 0.26, "LAK": 0.25, "HSE06": 0.25}}], "other_atoms_within_4_Å": {"columns": "the atom (and its neighbours), its distance from the defect in Å, its initial-state shift in r²SCAN, and the change in that from the perfect film, in eV", "rows": ["O 103 (In2GaZn) 2.22 0.36 -0.15", "Zn 68 (4 O) 2.43 0.01 0.08", "O 84 (In3Zn) 2.49 0.27 0.07", "Zn 57 (4 O) 2.65 0.22 0.08", "In 1 (6 O, was 5 O) 2.67 0.28 0.17", "O 133 (In2Zn) 2.67 -0.11 0.11", "Ga 31 (4 O) 2.98 0.11 -0.01", "O 90 (In2Zn2) 3.02 0.17 0.01", "O 113 (InGaZn) 3.02 0.29 0.06", "O 130 (In2Zn) 3.05 -0.31 0.04", "In 6 (5 O) 3.34 0.28 0.04", "O 148 (In3Zn) 3.48 0.24 0.17", "O 121 (In2Ga) 3.54 -0.18 0.09", "In 3 (6 O) 3.56 -0.28 0.10", "In 2 (6 O) 3.69 -0.26 0.08", "O 122 (InZn3) 3.72 0.27 0.37", "O 86 (In2GaZn) 3.82 -0.15 0.35", "O 143 (In3Zn) 3.96 -0.45 0.28", "O 97 (InGa2Zn) 3.99 0.45 0.05"]}, "initial-state_shifts_in_r²SCAN_of_the_cell's_89_O_other_than_a_hydroxyl's": {"mean_change_from_the_perfect_film_of_the_12_within_4_Å_eV": 0.12, "greatest_eV": {"here": 1.02, "at_the_same_sites_in_the_perfect_film": 0.96}, "number_over_+0.8_eV": {"here": 2, "at_the_same_sites_in_the_perfect_film": 1}}, "rough_addition_to_the_shifts_beside_the_defect_if_it_were_alone,_with_no_background_or_free_carriers,_as_a_point_charge_in_the_film's_calculated_static_permittivity_eV": 0.18, "mean_seconds_for_one_hole_on_16_vCPUs,_with_the_last_two_starting_from_r²SCAN's_orbitals": {"the start in PBEsol": 261, "r²SCAN": 472, "LAK": 490, "HSE06": 2924}, "run_times": ["r²SCAN ground state, with core levels and field gradients, in VASP, 2 runs (162 to 163 atoms): 576 to 612 s each on 16 vCPUs (Intel Xeon).", "single points with a core hole in r²SCAN, then LAK, then HSE06, in VASP, 2 runs (163 atoms): 3,877 to 4,420 s each on 16 vCPUs (AMD EPYC).", "LAK ground state, with core levels and field gradients, in VASP (163 atoms): 677 s on 16 vCPUs (AMD EPYC).", "HSE06 ground state, with core levels and field gradients, in VASP (163 atoms): 2,904 s on 16 vCPUs (AMD EPYC)."]}